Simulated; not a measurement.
{"series": "Guests making the same hops into vacancies of amorphous Ni₆₀Nb₄₀, in which only the guest changes", "guest": "Mg", "host": "amorphous Ni₆₀Nb₄₀", "what": "One Mg atom on a site of Nb or Ni, hopping into a vacancy of that site's element beside it. A real glass needn't diffuse by vacancies, which can close up, above all when it's warm.", "method": "Plane-wave PAW DFT in our DFT code, in neutral cells at the host's own lattice, with a Gaussian smearing of 0.1 eV and no vibrational terms. r²SCAN relaxed the atoms to about 0.025 eV/Å, and ran climbing-image elastic bands to 0.06, at the one k-point (¼, ¼, ¼) and without the program's default test that a top has only one unstable direction. Its energies are single points with a search for lower electronic states, on a shifted 2×2×2 mesh, with a smooth cutoff centred on 510 eV, and are extrapolated to no smearing. PBEsol and RPBE have the same structures, scaled to the host's volume in that functional, with no relaxation or search of their own, so a very low barrier can come out negative. They start from r²SCAN's state, or for a foreign guest from V to Ni afresh, with a moment on it.", "search": "The learned potential PET-MAD-S 1.6 tried 96 random vacancies, each with up to three of its nearest like atoms. 64 stayed open at both ends of a hop with a barrier, and each took its easiest such hop. r²SCAN ran 12 of them for the host's own atom, and these are among those that it confirmed. So they aren't a fair sample of all its sites, and probably favour that atom over a guest. A guest starts from that atom's band. The potential also relaxed three bowed paths for it, and r²SCAN ran the lowest that went another way, if that was about as low. Other neighbours' hops, and the vacancy's way back round the guest, weren't tried.", "definitions": "The substitution energy is that of exchanging a host atom for the guest, with both elements as reservoirs. It and the binding count from any lower state to which the host relaxed once its atom was put back (host_settled_by_eV). A vacancy's formation energy is against its own element too. The binding is positive where the guest makes the vacancy cheaper to form. The barrier is the path's top over its start. The activation over the host's own atom is the guest's barrier, less that atom's on the same hop and less the binding. An element's reference is its crystal, relaxed in each functional: hexagonal close-packed Mg; body-centred cubic Nb; face-centred cubic Ni (μB an atom: 0.7 in r²SCAN, 0.6 in PBEsol, 0.7 in RPBE). A rate is (kT/h) exp(−barrier/kT), with that prefactor assumed, for a guest that is already at the start. It ignores the hop back, and so is no rate of diffusion. Neighbours lie within 0.45 Å of the sum of the two covalent radii. Charges and volumes are Bader's, and are null where the program warned of unstable basins at or beside the guest, and for Be, whose charges proved erratic. Moments are Hirshfeld's, and in a host that is otherwise no magnet a small one on the cell alone may be an artefact. atoms_near lists those within 3.6 Å of the guest, by their x, y and z from it in Å. band is at the one k-point, and gives each image's distance of the guest from its start in Å, and its energy in eV. Of the other bands, an unfinished one was usually stopped as too high, so its top is no saddle, and one to no well ends under 0.05 eV below its top. band's_warnings are the program's own codes. estimated_change_at_a_relaxed_volume_eV comes from the pressures and the bulk modulus, and isn't included in any value.", "lab_check": "This missed its check. In 14 cases in glasses of metals alone, changes between guests in the main method's mean activation over the host's own atom were set against those in measured activation energies of diffusion (Hahn et al., 1987; Dörner and Mehrer, 1991; Sharma et al., 1994; Faupel et al., 2003). They were off by a mean of 0.28 eV, or 99% of their measured size, and 3 of the 6 over 0.3 eV had the right sign. No barrier, binding, substitution energy or vacancy's energy was checked by itself.", "known_errors": "Sites differ, and one guest's barriers in one host scatter by a median 60% of their mean. A missed path leaves a barrier too high. Twice as many bowed paths from another seed moved 48 barriers by a mean of 0.000 eV (0.0% of their mean size). Going from the one k-point to the mesh moved 1309 barriers of voids and vacancies by a mean of 0.05 eV (5% of their mean size), and a 3×3×3 mesh then moved 16 voids' barriers by a mean of 0.02 eV (1% of their mean size). VASP's r²SCAN, on the same structures, differed from 23 barriers by a mean of 0.005 eV (0.5% of their mean size). The test of a top's order left 13 voids' barriers unchanged, 12 of them in metallic glasses. Three more, in trial cells of nitrides, gave no comparison, as the repeat found a lower start. No larger cell was tried.", "the_host": {"cells": "3 periodic cells with no surface, chosen from four or five for a low energy and no strong Bragg peak, though so small a cell can be partly ordered or demixed. Learned potentials quenched them from the melt (NEP89, under 1 GPa, at about 1, 2 and 6 K/ps). The learned PET-MAD-S 1.6 annealed each briefly and kept whichever of 580 or more local disturbances, swaps of unlike atoms among them, lowered it, and r²SCAN relaxed it to about zero stress. Such a glass can still settle further, and a deposited film can be more porous, less pure or crystalline.", "atoms_in_a_cell": {"Nb": 40, "Ni": 60}, "in_r²SCAN_without_spin": {"density_g_cm3": 8.9, "one_cell's_rough_bulk_modulus_GPa": 210, "states_at_the_Fermi_level_per_eV_and_atom": 0.9, "mean_Bader_charges_e": {"Nb": 0.94, "Ni": -0.62}}}, "over_the_hops": {"on_Nb_sites": {"substitution_energy_eV": {"count": 2, "mean": {"r²SCAN": 0.4, "PBEsol": 0.41, "RPBE": 0.31}, "r²SCAN's_range": [0.4, 0.41], "r²SCAN's_standard_error": 0.0, "methods'_agreement_beyond_0.05_eV": {"on_each_member's_sign": {"agree": 2, "disagree": 0}, "on_each_pair's_order": {"agree": 0, "disagree": 0, "too_close_to_tell": 1}}}, "binding_to_the_vacancy_eV": {"count": 2, "mean": {"r²SCAN": 0.0, "PBEsol": 0.01, "RPBE": 0.04}, "r²SCAN's_range": [-0.12, 0.11], "r²SCAN's_standard_error": 0.11, "methods'_agreement_beyond_0.05_eV": {"on_each_member's_sign": {"agree": 2, "disagree": 0}, "on_each_pair's_order": {"agree": 1, "disagree": 0}}}, "barrier_eV": {"count": 2, "mean": {"r²SCAN": 0.32, "PBEsol": 0.36, "RPBE": 0.37}, "r²SCAN's_range": [0.31, 0.33], "r²SCAN's_standard_error": 0.01, "methods'_agreement_beyond_0.05_eV": {"on_each_member's_sign": {"agree": 2, "disagree": 0}, "on_each_pair's_order": {"agree": 0, "disagree": 0, "too_close_to_tell": 1}}}, "activation_over_the_host's_own_atom_eV": {"count": 2, "mean": {"r²SCAN": -0.48, "PBEsol": -0.51, "RPBE": -0.51}, "r²SCAN's_range": [-0.63, -0.32], "r²SCAN's_standard_error": 0.16, "methods'_agreement_beyond_0.05_eV": {"on_each_member's_sign": {"agree": 2, "disagree": 0}, "on_each_pair's_order": {"agree": 1, "disagree": 0}}}}, "on_Ni_sites": {"substitution_energy_eV": {"count": 2, "mean": {"r²SCAN": 1.37, "PBEsol": 1.44, "RPBE": 1.29}, "r²SCAN's_range": [1.29, 1.45], "r²SCAN's_standard_error": 0.08, "methods'_agreement_beyond_0.05_eV": {"on_each_member's_sign": {"agree": 2, "disagree": 0}, "on_each_pair's_order": {"agree": 1, "disagree": 0}}}, "binding_to_the_vacancy_eV": null, "barrier_eV": null, "activation_over_the_host's_own_atom_eV": null}}, "hops": [{"hop": 1, "cell": 1, "between_sites_of": "Nb", "barrier_eV": {"r²SCAN": 0.31, "PBEsol": 0.35, "RPBE": 0.38}, "end_over_start_eV": {"r²SCAN": -0.31, "PBEsol": -0.26, "RPBE": -0.15}, "substitution_energy_eV": {"r²SCAN": 0.4, "PBEsol": 0.39, "RPBE": 0.33}, "binding_to_the_vacancy_eV": {"r²SCAN": 0.11, "PBEsol": 0.12, "RPBE": 0.14}, "activation_over_the_host's_own_atom_eV": {"r²SCAN": -0.63, "PBEsol": -0.66, "RPBE": -0.68}, "barrier_of_the_host's_own_atom_eV": {"r²SCAN": 0.83, "PBEsol": 0.89, "RPBE": 0.91}, "vacancy's_formation_energy_with_no_guest_eV": {"r²SCAN": 2.83, "PBEsol": 2.92, "RPBE": 2.54}, "log10_of_the_hop's_rate_per_s": {"100 °C": {"r²SCAN": 8.8, "PBEsol": 8.1, "RPBE": 7.8, "spread": 1.0}, "400 °C": {"r²SCAN": 10.9, "PBEsol": 10.5, "RPBE": 10.3, "spread": 0.6}}, "in_r²SCAN": {"with_no_vacancy": {"distance_from_the_site_Å": 0.1, "neighbours": {"Nb": {"count": 8, "shortest_Å": 2.91, "mean_Å": 3.03}, "Ni": {"count": 7, "shortest_Å": 2.73, "mean_Å": 2.87}}, "charge_e": 1.55, "volume_Å³": 5.6, "moment_μB": 0.0}, "at_the_start": {"neighbours": {"Nb": {"count": 7, "shortest_Å": 2.86, "mean_Å": 3.06}, "Ni": {"count": 7, "shortest_Å": 2.69, "mean_Å": 2.86}}, "charge_e": 1.55, "volume_Å³": 5.9, "moment_μB": 0.0, "atoms_near": "Ni 2.02 -0.72 1.63; Ni 1.29 -2.46 -0.07; Ni -2.02 1.59 -1.20; Nb 0.28 0.91 -2.70; Ni 2.16 1.76 -0.68; Ni -1.76 -0.65 -2.22; Ni 0.37 -1.80 -2.26; Nb -0.38 -2.20 1.87; Nb 1.39 1.96 1.73; Ni 0.20 0.24 3.00; Nb -3.04 -0.45 0.10; Nb -1.88 2.02 1.50; Nb -1.39 -2.79 -0.77; Ni -2.01 -0.36 2.53; Nb -0.34 3.27 -0.21"}, "at_the_top": {"neighbours": {"Nb": {"count": 3, "shortest_Å": 2.86, "mean_Å": 3.05}, "Ni": {"count": 4, "shortest_Å": 2.54, "mean_Å": 2.6}}, "charge_e": 1.54, "volume_Å³": 6.7, "moment_μB": 0.0, "atoms_near": "Ni 1.01 -0.74 2.20; Ni 0.27 -2.51 0.40; Ni -0.68 -1.77 -1.85; Ni 1.30 2.28 -0.41; Nb -0.97 1.02 -2.49; Nb 0.39 2.00 2.16; Nb -1.33 -1.97 2.30; Ni 1.55 -2.49 -1.67; Ni 1.64 1.33 -2.69; Ni 2.70 -1.89 0.93; Ni -2.85 -0.61 -1.95; Nb -1.38 3.25 0.20; Ni -0.83 0.31 3.46"}, "moving_most_across_the_top": "the guest", "at_the_end": {"neighbours": {"Nb": {"count": 4, "shortest_Å": 2.95, "mean_Å": 3.12}, "Ni": {"count": 8, "shortest_Å": 2.6, "mean_Å": 2.69}}, "charge_e": 1.56, "volume_Å³": 5.8, "moment_μB": 0.0}, "jump_Å": 2.58, "neighbours_left_behind": 8, "other_atoms_that_moved_over_1_Å": [], "band": [[0.0, 0.0], [0.1, 0.02], [0.2, 0.08], [0.4, 0.14], [1.1, 0.28], [1.5, 0.21], [2.2, -0.07], [2.4, -0.12], [2.5, -0.23], [2.6, -0.3]], "moved_with_spin": false, "rise_in_the_cell's_pressure_from_start_to_top_GPa": 0.42, "estimated_change_at_a_relaxed_volume_eV": {"barrier": 0.01}}}, {"hop": 2, "cell": 1, "between_sites_of": "Nb", "barrier_eV": {"r²SCAN": 0.33, "PBEsol": 0.37, "RPBE": 0.36}, "end_over_start_eV": {"r²SCAN": -0.09, "PBEsol": -0.02, "RPBE": -0.01}, "substitution_energy_eV": {"r²SCAN": 0.41, "PBEsol": 0.42, "RPBE": 0.3}, "binding_to_the_vacancy_eV": {"r²SCAN": -0.12, "PBEsol": -0.1, "RPBE": -0.07}, "activation_over_the_host's_own_atom_eV": {"r²SCAN": -0.32, "PBEsol": -0.36, "RPBE": -0.35}, "barrier_of_the_host's_own_atom_eV": {"r²SCAN": 0.77, "PBEsol": 0.83, "RPBE": 0.78}, "vacancy's_formation_energy_with_no_guest_eV": {"r²SCAN": 2.2, "PBEsol": 2.27, "RPBE": 2.02}, "log10_of_the_hop's_rate_per_s": {"100 °C": {"r²SCAN": 8.4, "PBEsol": 7.9, "RPBE": 8.0, "spread": 0.5}, "400 °C": {"r²SCAN": 10.7, "PBEsol": 10.4, "RPBE": 10.4, "spread": 0.3}}, "in_r²SCAN": {"with_no_vacancy": {"distance_from_the_site_Å": 0.1, "neighbours": {"Nb": {"count": 5, "shortest_Å": 2.83, "mean_Å": 3.02}, "Ni": {"count": 8, "shortest_Å": 2.48, "mean_Å": 2.7}}, "charge_e": 1.58, "volume_Å³": 5.3, "moment_μB": 0.0}, "at_the_start": {"neighbours": {"Nb": {"count": 4, "shortest_Å": 2.79, "mean_Å": 3.06}, "Ni": {"count": 10, "shortest_Å": 2.5, "mean_Å": 2.76}}, "charge_e": 1.58, "volume_Å³": 5.5, "moment_μB": 0.0, "atoms_near": "Ni 0.30 -2.02 -1.43; Ni 1.70 0.23 -1.83; Ni 1.49 -0.34 2.25; Ni -0.88 -0.45 2.53; Ni 2.17 -1.74 -0.08; Nb -2.72 0.11 0.59; Ni 0.98 2.63 0.05; Ni -1.44 2.45 -0.12; Ni -2.07 -1.41 -1.41; Ni -0.42 -0.12 -2.87; Ni -1.61 -2.22 1.08; Nb -0.46 2.10 2.13; Nb 2.95 0.62 0.42; Ni -2.27 1.10 -1.95; Nb 0.23 2.40 -2.36"}, "at_the_top": {"neighbours": {"Nb": {"count": 3, "shortest_Å": 2.97, "mean_Å": 3.07}, "Ni": {"count": 7, "shortest_Å": 2.43, "mean_Å": 2.65}}, "charge_e": 1.57, "volume_Å³": 5.9, "moment_μB": 0.0, "atoms_near": "Ni 0.05 -1.18 -2.12; Ni -1.12 0.24 2.15; Ni 2.07 -1.05 -0.87; Ni 1.34 0.85 2.05; Ni -2.05 -1.55 0.75; Ni 1.33 1.02 -2.29; Nb -2.84 0.87 0.04; Nb 2.68 1.42 -0.16; Ni -2.30 -0.58 -1.97; Nb -0.62 2.75 1.50; Ni 0.70 -3.33 -0.71; Ni 0.74 3.37 -0.55; Ni 3.23 -0.76 1.21"}, "moving_most_across_the_top": "the guest", "at_the_end": {"neighbours": {"Nb": {"count": 5, "shortest_Å": 3.1, "mean_Å": 3.24}, "Ni": {"count": 8, "shortest_Å": 2.41, "mean_Å": 2.65}}, "charge_e": 1.58, "volume_Å³": 5.6, "moment_μB": 0.0}, "jump_Å": 2.41, "neighbours_left_behind": 8, "other_atoms_that_moved_over_1_Å": [], "band": [[0.0, 0.0], [0.2, 0.06], [0.5, 0.2], [1.0, 0.3], [1.5, 0.18], [2.0, -0.02], [2.4, -0.14]], "moved_with_spin": false, "rise_in_the_cell's_pressure_from_start_to_top_GPa": 0.53, "estimated_change_at_a_relaxed_volume_eV": {"barrier": 0.03}}}, {"hop": 3, "cell": 2, "between_sites_of": "Ni", "no_barrier": "From both sites the guest relaxed to within 1 Å of one place, so it makes no hop between them.", "no_binding": "The guest's places with and without the vacancy are 2.4 Å apart, so the difference between two sites would count as binding.", "doubts": ["At the start, the guest lies over 1 Å from its place in the hop of the host's own atom."], "substitution_energy_eV": {"r²SCAN": 1.29, "PBEsol": 1.39, "RPBE": 1.21}, "barrier_of_the_host's_own_atom_eV": {"r²SCAN": 0.36, "PBEsol": 0.36, "RPBE": 0.3}, "vacancy's_formation_energy_with_no_guest_eV": {"r²SCAN": 2.02, "PBEsol": 2.16, "RPBE": 1.91}, "in_r²SCAN": {"with_no_vacancy": {"distance_from_the_site_Å": 0.1, "neighbours": {"Nb": {"count": 6, "shortest_Å": 2.72, "mean_Å": 2.92}, "Ni": {"count": 6, "shortest_Å": 2.43, "mean_Å": 2.61}}, "charge_e": 1.52, "volume_Å³": 5.2, "moment_μB": 0.0}, "at_the_start": {"neighbours": {"Nb": {"count": 6, "shortest_Å": 2.84, "mean_Å": 2.97}, "Ni": {"count": 7, "shortest_Å": 2.44, "mean_Å": 2.55}}, "charge_e": 1.55, "volume_Å³": 4.9, "moment_μB": 0.0, "atoms_near": "Ni 2.29 0.32 0.77; Ni -1.61 1.80 -0.47; Ni 0.30 2.35 0.86; Ni -0.40 -1.79 -1.84; Ni -0.88 -2.39 0.52; Ni 0.72 -1.23 2.19; Ni 1.04 1.99 -1.40; Nb 1.75 -2.24 -0.06; Nb -2.72 -0.82 -0.43; Nb -1.85 0.42 2.18; Nb 2.01 -0.37 -2.07; Nb -0.76 0.80 -2.77; Nb 0.53 1.15 3.04"}}}, {"hop": 4, "cell": 3, "between_sites_of": "Ni", "no_barrier": "From both sites the guest relaxed to within 1 Å of one place, so it makes no hop between them.", "no_binding": "The guest's places with and without the vacancy are 2.5 Å apart, so the difference between two sites would count as binding.", "doubts": ["At the start, the guest lies over 1 Å from its place in the hop of the host's own atom."], "substitution_energy_eV": {"r²SCAN": 1.45, "PBEsol": 1.49, "RPBE": 1.38}, "barrier_of_the_host's_own_atom_eV": {"r²SCAN": 0.3, "PBEsol": 0.25, "RPBE": 0.17}, "vacancy's_formation_energy_with_no_guest_eV": {"r²SCAN": 1.45, "PBEsol": 1.59, "RPBE": 1.39}, "in_r²SCAN": {"with_no_vacancy": {"distance_from_the_site_Å": 0.3, "neighbours": {"Nb": {"count": 7, "shortest_Å": 2.72, "mean_Å": 2.9}, "Ni": {"count": 5, "shortest_Å": 2.45, "mean_Å": 2.65}}, "charge_e": 1.53, "volume_Å³": 5.2, "moment_μB": 0.0}, "at_the_start": {"neighbours": {"Nb": {"count": 4, "shortest_Å": 2.71, "mean_Å": 2.86}, "Ni": {"count": 6, "shortest_Å": 2.39, "mean_Å": 2.56}}, "charge_e": 1.53, "volume_Å³": 5.4, "moment_μB": 0.0, "cell's_moment_μB": 2.8, "atoms_near": "Ni -0.95 1.34 -1.74; Ni -0.65 -1.25 -2.02; Ni -0.19 1.74 1.88; Ni -2.42 -0.87 -0.14; Ni 0.90 -2.10 1.34; Nb 2.08 0.37 1.69; Ni -2.21 1.49 0.66; Nb 1.55 0.15 -2.34; Nb -1.05 -0.71 2.55; Nb -0.92 -2.93 -0.11; Ni 2.30 2.18 -0.23"}}}], "run_times": ["r²SCAN relaxations and elastic bands in our DFT code, for a hop into a vacancy, 4 runs (99 atoms): 28 to 43 s each on one H200.", "searches for lower electronic states, and single points in r²SCAN, PBEsol and RPBE, in our DFT code, 7 runs (99 to 100 atoms): 40 to 126 s each on one H200.", "a search for paths on the learned potential PET-MAD-S 1.6, 4 runs (99 atoms): 71 to 582 s each on 4 vCPUs (AMD EPYC).", "r²SCAN relaxations and elastic bands in our DFT code, for a hop into a vacancy, 4 runs (99 atoms): 18 to 36 s each on one H100.", "searches for lower electronic states, and single points in r²SCAN, PBEsol and RPBE, in our DFT code, 8 runs (99 to 100 atoms): 43 to 114 s each on one H100.", "r²SCAN relaxations in our DFT code, of a guest on the host's site, 4 runs (100 atoms): 142 to 348 s each on 8 vCPUs (AMD EPYC, Intel Xeon).", "r²SCAN relaxation of an element's crystal in our DFT code, 3 runs (1 to 2 atoms): 7 to 9 s each on 8 vCPUs (AMD EPYC).", "PBEsol relaxation of an element's crystal in our DFT code, 3 runs (1 to 2 atoms): 6 to 7 s each on 8 vCPUs (AMD EPYC).", "RPBE relaxation of an element's crystal in our DFT code, 3 runs (1 to 2 atoms): 6 to 8 s each on 8 vCPUs (AMD EPYC)."]}